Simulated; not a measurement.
{"film": "amorphous Si₄O₅N₂", "guest": "Mn", "charge": "+1", "method": "Plane-wave PAW DFT in our DFT code, at Γ, in fixed periodic cells with one added atom of the guest. Many starts were proposed by a learned potential, and r²SCAN found every structure here, with a cutoff of 330 eV, coarse grids and a held total spin. Energies are single points at those structures, with a free spin and the program's search for lower electronic states, in r²SCAN, r²SCAN+rVV10 and PBEsol at 570 eV, and in HSE06 and DD-PBE0 at 510 eV. (The cutoffs are smooth, and the program's warnings quote their upper ends, 10% higher.) Another method may prefer another site, spin or path than r²SCAN's. DD-PBE0 is PBE0 with 1/ε∞ of exact exchange, here 0.39. A full shell with a wide gap was tested for a magnetic state only in r²SCAN. There is no spin–orbit coupling, and no thermal or zero-point term. A cell's highest filled and lowest empty Kohn–Sham levels are given where they lie at the guest, shifted for its images, which can put them outside the gap.", "cells": "The film is modelled by 6 periodic cells, with no surface, which were chosen from 32 for a low energy, a wide gap and few dangling bonds. First learned NEP potentials quenched them from the melt at a median rate of about 4 K/ps and a chosen density, with springs against gas molecules, and the learned PET-MAD-S 1.6 annealed those. r²SCAN, in an earlier build of our DFT code, then aged each by keeping whichever of over 100 local disturbances lowered it, and r²SCAN+rVV10 relaxed it to zero stress. This record uses 2 of them.", "check_against_measurements": "This film and charge haven't been checked. In the method's main check, which it missed, singly charged ions' barriers in SiO₂ and As₂Se₃ were about a quarter too low. Six looser comparisons were from 56% too low to 31% too high, and four disputed or doubtful measurements were missed by factors of 2 to 9.", "known_errors": "Cells' barriers scatter by a median 21% of their mean. A missed chain leaves a barrier too high, and a missed site too low. Searched twice as hard from another seed, 11 barriers under 2.8 eV moved by a mean of 7% (37% at worst). Higher ones are usually too high: 11 moved by a mean of 12% (39% at worst), mostly downwards. The RPA, at r²SCAN's structures, differed from 113 full shells' barriers by a mean of 4%, and VASP's r²SCAN from 14 barriers by 1%. In cells four times as large, 9 barriers at charge +1 moved by a mean of 1.4%, and 3 other saddles weren't found again. Real films have rarer and deeper traps, and other defects, than a few small cells do.", "film_alone": {"atoms_in_a_cell": {"N": 20, "O": 50, "Si": 40}, "density_g_per_cm3": 2.5, "r²SCAN_permittivity_at_Γ_as_a_median_of_three_cells": {"static": 4.71, "optical": 2.55}, "gap_at_Γ_eV": {"r²SCAN": 4.7, "r²SCAN+rVV10": 4.6, "PBEsol": 4.09, "HSE06": 5.65, "DD-PBE0": 7.7}}, "definitions": "A cell's barrier is the highest top on the lowest chain of hops found that takes the guest from its lowest site to a site at least 10 Å away, and counts from the lowest site. The search, in r²SCAN, pulled the guest from the low sites in many directions, ran elastic bands between some of them, converged the saddles that mattered, and relaxed to both sides of each. The other methods were run only at the first site and r²SCAN's one or two highest tops, so they can miss their own highest. It's that atom's own barrier, with no field and no other defect. The charge is the whole cell's, and the barrier has no correction for its images. The film's strain energy is that of its atoms as they stand, with the guest taken away, over the untouched film. Its lasting change compares the last site with the first, each emptied and relaxed. Two of the film's atoms count as bonded up to 0.33 Å over their covalent radii's sum, unless both are Si, Ge, B or P and they share two or more N, O or C neighbours. A bond is listed as broken or made only if their distance also changes by over 0.5 Å, and a metal's contacts with metals, Si or Ge aren't listed.", "this_charge's_mean_energy_over_the_stablest_at_mid-gap_eV": {"r²SCAN": 0.38, "HSE06": 0.37}, "mean_barrier_eV": {"r²SCAN": 1.92, "r²SCAN+rVV10": 1.92, "PBEsol": 1.68, "HSE06": 1.86, "DD-PBE0": 1.9}, "methods_spread_percent_of_r²SCAN's": 12, "methods_agree_on_the_cells'_order": true, "rates": {"about": "log₁₀ of the rate a second of such a move, from each method's mean barrier, with an assumed prefactor of 10¹³ a second, no field, and the film and the charge unchanged. An error of 0.2 eV is 1.5 powers of ten at 400 °C.", "100 °C": {"r²SCAN": -12.9, "r²SCAN+rVV10": -12.9, "PBEsol": -9.7, "HSE06": -12.1, "DD-PBE0": -12.7, "r²SCAN's_slowest_and_fastest_cells": [-22.0, -3.8]}, "400 °C": {"r²SCAN": -1.4, "r²SCAN+rVV10": -1.4, "PBEsol": 0.4, "HSE06": -0.9, "DD-PBE0": -1.2, "r²SCAN's_slowest_and_fastest_cells": [-6.4, 3.7]}}, "by_cell": {"cell 1": {"search": "175 pulls and 8 bands met 34 sites and 7 converged saddles, in 5,017 force calls, of which the last 3,862 gained little or nothing.", "barrier_eV": {"r²SCAN": 1.24, "r²SCAN+rVV10": 1.27, "PBEsol": 0.75, "HSE06": 1.27, "DD-PBE0": 1.46}, "r²SCAN": {"lowest_site": {"film's_bonds_changed": {"broken": {"Si–N": 1}, "made": {"Si–O": 1}}, "neighbours_Å": "N 2.05", "guest's_Bader_charge_e": 0.87, "cell's_moment_μB": 6.0, "guest's_Hirshfeld_moment_μB": 5.4, "highest_filled_level": {"over_the_film's_valence_edge_eV": 2.37, "share_on_the_guest": 0.58}, "lowest_empty_level": {"over_the_film's_valence_edge_eV": 3.92, "share_on_the_guest": 0.57}, "film's_strain_energy_eV": 1.29, "atoms_within_3.6_Å_of_the_guest_xyz": "N -1.13 -1.36 1.05; N -0.26 -1.37 -2.34; O -0.45 0.44 2.77; N -1.42 1.50 -2.31; Si -1.07 -1.06 2.72; O 2.03 2.24 1.25; Si -0.95 0.01 -3.14; O 2.42 -1.66 -1.57; Si -2.25 -2.45 0.45; O -2.91 1.72 -0.14; N 3.56 0.49 -0.19"}, "highest_top": {"distance_from_the_lowest_site_Å": 10.9, "film's_bonds_changed_since_then": {"broken": {"Si–O": 1}, "made": {"Si–N": 1}}, "neighbours_Å": "O 2.17, N 2.21, O 2.50, O 2.59", "guest's_Bader_charge_e": 0.91, "cell's_moment_μB": 4.0, "guest's_Hirshfeld_moment_μB": 3.92, "highest_filled_level": {"over_the_film's_valence_edge_eV": 2.98, "share_on_the_guest": 0.74}, "film's_strain_energy_eV": 0.68, "atoms_within_3.6_Å_of_the_guest_xyz": "O 0.01 1.86 1.12; N 2.06 -0.81 -0.07; O -2.26 -0.99 -0.39; O -0.04 -2.43 -0.90; Si -0.52 2.75 -0.21; O -1.69 2.02 -1.11; Si -1.49 -1.95 -1.49; N 0.77 2.55 -1.30; Si 1.61 -2.36 -0.84; Si 0.70 1.65 2.61; Si 2.75 -0.59 1.61; O -1.20 -1.16 -2.89; N 1.92 0.42 2.76"}, "hops": [{"top_eV": 0.93, "neighbours_at_the_top_Å": "O 2.46, N 2.52", "next_site_eV": 0.58, "neighbours_there_Å": "O 2.24, O 2.32, O 2.40", "guest_moves_Å": 5.5, "film's_largest_move_Å": 0.7, "lesser_sites_passed": 2}, {"top_eV": 0.77, "top_is": "a site with next to no barrier beside it", "neighbours_at_the_top_Å": "O 2.31, O 2.33", "next_site_eV": 0.54, "neighbours_there_Å": "O 2.25, N 2.40, O 2.53", "guest_moves_Å": 3.0, "film's_largest_move_Å": 0.2, "lesser_sites_passed": 1}, {"top_eV": 0.89, "neighbours_at_the_top_Å": "N 2.40", "next_site_eV": 0.71, "neighbours_there_Å": "O 2.38, O 2.45, O 2.54", "guest_moves_Å": 5.4, "film's_largest_move_Å": 0.1, "lesser_sites_passed": 1}, {"top_eV": 1.24, "neighbours_at_the_top_Å": "O 2.17, N 2.21, O 2.50, O 2.59", "next_site_eV": 1.1, "neighbours_there_Å": "N 2.23, N 2.23, O 2.36, Si 2.81", "guest_moves_Å": 3.7, "film's_largest_move_Å": 0.3}], "film's_bonds_changed_at_the_end": {"broken": {"Si–O": 1}, "made": {"Si–N": 1}}, "lasting_change_in_the_film_eV": 0.0}}, "cell 2": {"search": "4 paths that a learned potential proposed, 251 pulls (44 of them drawing together atoms of the film that had lost a bond) and 12 bands met 84 sites and 29 converged saddles, in 8,506 force calls, of which the last 4,122 gained little or nothing.", "barrier_eV": {"r²SCAN": 2.59, "r²SCAN+rVV10": 2.58, "PBEsol": 2.62, "HSE06": 2.45, "DD-PBE0": 2.34}, "r²SCAN": {"lowest_site": {"film's_bonds_changed": {"broken": {"Si–N": 3, "Si–O": 1}, "made": {"Si–N": 1, "Si–O": 2}}, "neighbours_Å": "N 1.91, N 2.04, Si 2.43, O 2.55", "guest's_Bader_charge_e": 1.2, "cell's_moment_μB": 4.0, "guest's_Hirshfeld_moment_μB": 4.08, "highest_filled_level": {"over_the_film's_valence_edge_eV": -0.54, "share_on_the_guest": 0.27}, "lowest_empty_level": {"over_the_film's_valence_edge_eV": 2.23, "share_on_the_guest": 0.28}, "film's_strain_energy_eV": 3.29, "atoms_within_3.6_Å_of_the_guest_xyz": "N 1.32 -1.38 0.01; N -1.74 1.05 -0.16; Si 1.61 1.13 1.42; O 0.23 1.02 2.33; Si -2.37 1.09 -1.72; Si 2.21 -1.81 -1.42; O 1.32 0.83 -2.87; N 0.37 2.90 -1.53; Si -2.87 1.41 1.08; O -1.12 -1.57 -2.89; O -1.31 1.47 -2.90; O 2.67 0.26 2.27; Si 2.13 -2.71 0.82"}, "highest_top": {"distance_from_the_lowest_site_Å": 3.9, "film's_bonds_changed_since_then": {"broken": {"Si–N": 2, "Si–O": 2}, "made": {"Si–N": 3, "Si–O": 1}}, "neighbours_Å": "O 2.06, O 2.37, O 2.37, N 2.38, Si 2.83", "guest's_Bader_charge_e": 1.31, "cell's_moment_μB": 4.0, "guest's_Hirshfeld_moment_μB": 4.35, "lowest_empty_level": {"over_the_film's_valence_edge_eV": 1.92, "share_on_the_guest": 0.18}, "film's_strain_energy_eV": 2.63, "atoms_within_3.6_Å_of_the_guest_xyz": "O 1.34 1.49 0.49; O 0.49 -0.96 2.11; O -2.06 -0.18 -1.16; N -1.52 -1.66 0.78; Si -0.10 -2.37 1.49; Si 1.00 -2.39 -1.16; Si -1.99 -1.83 -0.91; O -0.58 2.80 -0.30; Si 0.99 2.60 -0.73; N -0.65 -2.35 -1.80; N 1.30 1.75 -2.15; O 0.86 -3.00 0.37; N 3.01 -0.46 -1.19; Si -2.62 -0.99 2.00; Si 2.67 1.59 1.49; O -2.07 0.34 2.74; Si 2.42 0.34 -2.53"}, "hops": [{"top_eV": 1.51, "neighbours_at_the_top_Å": "N 1.94, N 2.10, O 2.11, Si 2.34", "next_site_eV": 0.74, "neighbours_there_Å": "N 2.06, N 2.08, N 2.27, Si 2.37, O 2.64", "guest_moves_Å": 2.0, "film's_largest_move_Å": 1.2}, {"top_eV": 1.99, "neighbours_at_the_top_Å": "N 1.92, O 2.22, O 2.22, Si 2.40, O 2.60", "next_site_eV": 1.34, "neighbours_there_Å": "N 1.99, O 2.17, O 2.31, O 2.33, Si 2.42", "guest_moves_Å": 3.3, "film's_largest_move_Å": 0.5}, {"top_eV": 2.08, "neighbours_at_the_top_Å": "O 1.81, N 1.88, O 2.23, Si 2.42", "next_site_eV": 1.38, "neighbours_there_Å": "O 1.89, N 1.95, Si 2.39, N 2.39", "guest_moves_Å": 1.2, "film's_largest_move_Å": 1.4}, {"top_eV": 1.8, "neighbours_at_the_top_Å": "O 1.92, N 1.95, Si 2.43, N 2.51", "next_site_eV": 0.7, "neighbours_there_Å": "N 1.98, N 2.15, Si 2.35, O 2.36", "guest_moves_Å": 0.2, "film's_largest_move_Å": 1.5}, {"top_eV": 1.49, "neighbours_at_the_top_Å": "N 1.97, O 2.24, Si 2.36, N 2.47", "next_site_eV": 0.6, "neighbours_there_Å": "N 1.94, O 2.09, Si 2.44, O 2.55", "guest_moves_Å": 0.7, "film's_largest_move_Å": 1.5}, {"top_eV": 2.59, "neighbours_at_the_top_Å": "O 2.06, O 2.37, O 2.37, N 2.38, Si 2.83", "next_site_eV": 1.59, "neighbours_there_Å": "N 1.95, O 2.05, O 2.21, Si 2.45, O 2.58", "guest_moves_Å": 11.7, "film's_largest_move_Å": 0.8, "lesser_sites_passed": 6}], "film's_bonds_changed_at_the_end": {"broken": {"Si–N": 1, "Si–O": 2}, "made": {"Si–N": 3, "Si–O": 1}}, "lasting_change_in_the_film_eV": -0.2}}}, "doubts": ["Some of these results are doubtful; see the notes after them."], "notes_on_the_results": {"doubts": ["At the highest top in cell 1, the state in r²SCAN, r²SCAN+rVV10, PBEsol, HSE06 and DD-PBE0 has a moment of about 4 μB, but the structure was found with 6.", "At the highest top in cell 1, the program questions the state or energy in r²SCAN, r²SCAN+rVV10 and PBEsol (changed_orbitals).", "In cell 1 the single points put the barrier far from the search's own, so an electronic state probably differs.", "In cell 1 a clearly lower chain goes 9.5 Å, so the barrier depends much on the distance that is asked."]}, "run_times": ["further relaxations at one charge, in r²SCAN at the searches' cutoff, in our DFT code, 2 runs (111 atoms): 137 to 152 s each on one H100.", "a stretch of the search for hops, in r²SCAN at the searches' cutoff, in our DFT code, 3 runs (111 atoms): 618 to 1,028 s each on one H100.", "bands that could complete a lower chain, in r²SCAN at the searches' cutoff, in our DFT code, 2 runs (111 atoms): 58 to 69 s each on one H100.", "single points in r²SCAN, with the search for lower states, in our DFT code, 7 runs (110 to 111 atoms): 63 to 648 s each on 8 vCPUs (AMD EPYC 9755).", "single points in r²SCAN, then r²SCAN+rVV10, then PBEsol, with the search for lower states, in our DFT code, 4 runs (111 atoms): 153 to 360 s each on 8 vCPUs (AMD EPYC 9755).", "single points in HSE06, then DD-PBE0, with the search for lower states, in our DFT code, 4 runs (111 atoms): 27 to 47 s each on one H100.", "relaxations of the film with the guest taken out, in r²SCAN at the searches' cutoff, in our DFT code, 2 runs (110 atoms): 170 to 286 s each on 4 vCPUs (AMD EPYC 9755).", "searches for saddles and their ends with a learned potential, and not DFT, 2 runs (111 atoms): 269 to 402 s each on one shared H100.", "saddles from proposed paths, in r²SCAN at the searches' cutoff, in our DFT code (111 atoms): 119 s on one H100."]}